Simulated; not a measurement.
{"formula": "LaNi2Zn4", "space_group": "P4_2/mnm", "property": "orbital make-up of the electronic states", "method": {"name": "r²SCAN, with Löwdin's projections of the states", "program": "our DFT code", "known_error": "In our tests on 61 crystals, our DFT code and VASP agreed within 0.05 eV on a centre and 1 point on a share nine times in ten, but another choice of orbitals often changes a share by 10 to 60% of itself, and typically moves a centre by 0.1 eV, or by 0.3 for an early metal's d and 0.7 for a metal's p."}, "notes": ["Our DFT code projects the states on free atoms' orbitals, made orthogonal by Löwdin's method, and our own script averages over energy, so counts and shares are approximate.", "A shell's centre is the mean energy of the middle 80% of its filled states, over all its element's atoms, and its marks are the means around their 10% and 90% points. Its count includes its share of the bonds, so a formally empty shell has one too.", "In our tests against measurement (in arXiv:1505.05245 and arXiv:2007.11150), r²SCAN put the d states of Zn and Cd 1.6 to 3.2 eV too high.", "Energies are from the Fermi level, and states are counted down to −12 eV, or −17 for La 5d and Zn 3d. A shell may have gaps between its marks, so its centre is a mean and needn't be a level. Weight in a distant band can pull a mark far out, and the centre too.", "Densities of states are of both spins, and are converged to about 5%, except beside narrow peaks and in dips. Those at the Fermi level are averaged over about 0.1 eV, so beside a steep edge they take in its tail.", "The d shell of La is wide enough to take in part of the neighbours' states, so its weight in the filled states and at the Fermi level can be too high.", "The f shell of La is empty in the free atom, so its count is mixed in from other states, and its weight in the filled states and at the Fermi level depends much on the projection."], "caution": "Some of these results are doubtful; see the notes after them.", "structure": {"cell": {"a": 7.333, "c": 4.088}, "sites": [["La", "2a", 0, 0, 0], ["Ni", "4f", 0.2673, 0.2673, 0], ["Zn", "8i", 0.1536, 0.5882, 0]], "relaxed_in": "r²SCAN", "starting_structure": "a calculated one from the Alexandria database"}, "values": {"filled_shells": {"La 5d": {"electrons_per_atom": 2.8, "centre_eV": -2.73, "lower_mark_eV": -6.3, "upper_mark_eV": -0.4}, "La 4f": {"electrons_per_atom": 0.3, "centre_eV": -1.68, "lower_mark_eV": -4.3, "upper_mark_eV": -0.4}, "Ni 3d": {"electrons_per_atom": 9.0, "centre_eV": -1.78, "lower_mark_eV": -2.7, "upper_mark_eV": -1.1}, "Zn 3d": {"electrons_per_atom": 10.0, "centre_eV": -7.46, "lower_mark_eV": -8.0, "upper_mark_eV": -7.0}}, "states_at_the_fermi_level_per_eV_per_atom": 0.45, "mean_states_per_eV_per_atom_in_ranges_from_the_fermi_level": {"−1.5 to 0 eV": 0.68, "−0.3 to 0 eV": 0.41, "0 to 0.3 eV": 0.42, "0 to 1.5 eV": 0.43}, "shares_at_the_fermi_level_percent": {"La 5d": 31, "Ni 3d": 25, "La 4f": 3, "Zn 3d": 1, "the rest": 41}, "states_at_the_fermi_level_per_eV_per_atom_of_its_element": {"La 5d": 0.97, "La 4f": 0.08, "Ni 3d": 0.39, "Zn 3d": 0.01}}, "ground_state": {"method": "r²SCAN", "program": "our DFT code", "energy_above_hull_meV_per_atom": 8, "magnetic_order": "none"}, "notes_on_the_results": {"notes": ["Within 1.5 eV of the Fermi level the density of states, per eV and atom and averaged over about 0.1 eV, is highest (3.13) at the lower end of that range. Within 1.5 eV of the Fermi level it is lowest (0.29) at +0.90 eV.", "The rest of the states lies in shells that aren't named, such as most elements' outer s, or in no orbital, as between the atoms. At the Fermi level it is so large that the named shells are a poor description. Most metals' empty p shells aren't projected on, so their neighbours' counts and shares take in part of that weight."]}, "run_times": {"this_property": ["Our DFT code, r²SCAN single point with density of states (14 atoms, 225 k-points, 1,296-point k-mesh for the density of states): 25 s on 16 vCPUs (AMD EPYC)."]}}